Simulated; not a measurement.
{"film": "TiSi2", "face": "C54-TiSi₂(131)", "precursor": "TiI4", "co_reactants": ["SiH3N(CH3)2"], "about": "A calculated cycle of thermal atomic layer deposition (ALD), in growth on one face of the film itself, so it says nothing of nucleation on another material. Its values are calculated, and use a measurement only where they say so. The precursor and the process may never have been tried, and volatility wasn't calculated. * marks an adsorbed species, (g) a gas and (s) a solid. Formulas show which atoms are joined, and no multiple bonds.", "caveat": "In rev-vdW-DF2's tests of this slab with Cl, CO and an adatom, a finer k-mesh than the energies' moved an energy of adsorption by up to 0.01 eV (0.8%), a wider cell (where the site was the same) by 0.008 eV (0.5%), and more held layers by 0.01 eV (0.7%), where the percentages are of those energies' mean size. By rev-vdW-DF2's static energies this ending would take up more Si even at the film's Si-poor limit, so a lone fragment here binds to a face that would probably be partly covered. The film is taken to be this form of the crystal, though it may grow in another, or be amorphous.", "series": ["Thermal ALD on C54-TiSi₂(131) with SiH3N(CH3)2, in which the metal's precursor changes", "Thermal ALD on C54-TiSi₂(131) from TiI4, in which the co-reactant changes", "Thermal ALD from TiI4 and SiH3N(CH3)2, in which the film or its face changes"], "conditions": "TiI4 at 10 Pa for 2 s, then SiH3N(CH3)2 at 100 Pa for 10 s, each followed by 5 s in vacuum.", "method": {"slab": "The slab was cut from the crystal at rev-vdW-DF2's lattice (a = 4.805, b = 8.267, c = 8.541 Å), and is 7.5 Å thick, with its lowest 50% of atoms held and Si and Ti outermost. In rev-vdW-DF2 its surface energy is 10% above that of the lowest face that was tried, (111), at chemical potentials midway between those of the film's equilibria with its two neighbouring solids.", "dft": "Plane-wave PAW DFT in our DFT code. Each adsorbed fragment and each step was calculated alone on a slab about 11 to 14 Å wide. Learned potentials proposed poses and paths, and rev-vdW-DF2 gave the structures and the adsorbates' harmonic vibrations. r²SCAN+rVV10, optB88-vdW and RPBE are single points on those. optB88-vdW is close kin to rev-vdW-DF2, so their agreement shows little. RPBE has no dispersion, and can leave a molecule unbound on those structures, which acts as a false barrier to its landing, so its kinetics means little for bulky precursors.", "network": "The steps were listed by rule: the loss of each ligand, the scissions of small fragments, chosen transfers of H and of ligands, and the ways to volatile products. A step outside that list may be faster. A metal complex or silane that any of our cycles doses is taken only in the pose in which it lands, even where a step makes it on the face. Some have a form that is lower by 0.2 to about 2 eV, so such a step can be far too slow. A larger ligand breaks down only by the one or two routes that a rough search with the learned potential PET-MAD found easiest, and takes H in one order. That choice matters: for one Ru precursor, adding other cycles' carbon fragments cut the growth 7 to 600 times, and the precursor's own deposition thousands of times.", "rates": "Harmonic transition-state theory, on the adsorbates' own modes less a saddle's lowest, with those under 50 cm⁻¹ raised to that, and ideal gases with their full entropy. There's no tunnelling, and equivalent paths count once. Diffusion and a molecule's landing in its adsorbed state are assumed to have no barrier. An atom joins or leaves a solid, with no barrier, as a bare adatom. On a flat face a lone one usually lies well above the solid, so the last ligand may leave more easily at a real step or island. A metal atom can also do so with one of the face's O, as at a kink, and in a further run with one halogen. Either can give etching, which may or may not be real. Where DFT's layers of a compound film's own elements, or of Al or Zn, gather into islands, atoms also pass straight between those and the solids, which can speed etching as well as growth, though a step's values are a lone adatom's. Other atoms first have to leave theirs.", "simulation": "Our own mean-field rate equations, with 15 sites a nm² and nothing fitted to measurements, ran from the clean face for up to 100 cycles. Residues can go on building up for thousands, so even a growth that isn't marked as still changing may later fall, or stop. By-products never return, one with a metal, Si or B but no C or H leaves no faster than its vapour pressure in that functional allows (where it isn't also a reactant, and the calculated solids and 100 Pa of O2 can make it up; RPBE's is often many powers of ten above the others', and can give false etching), and the face keeps its structure. In a cycle, residues stay on top and block the face, and a solid that their chemical potentials favour is only noted. The precursor was also run by itself, on the steps that all its cycles on this face share, and once more with its metal's carbides, nitrides, oxides and phosphides free to grow and one atomic layer of the film within reach. Any carbon of its own can also become graphite, with no barrier, in a third such run, and in no other. In those three its own O, and its N except on a nitride, are crowded as its other fragments are. No other solid has a surface of its own, so the model can miss the growth of an oxide that ends a real window. The cycles ended sooner only where they repeated exactly, or were very slow to integrate. Any others are marked as still changing if their deposit varied by over 5% plus 0.005 atoms a nm² in the last 30, unless they swing. A swing's mean can depend on the time steps. The metal and each calculated compound of the film's two elements can grow, with no barrier to nucleation or to mixing, though a bare metal atom reaches a compound only through its pure solid, and one atomic layer of the earlier film can react in each cycle, or in the whole of a reactant's run by itself. Many windows rest on that depth. Si or B that nothing takes up stays adsorbed, so its dose limits itself by assumption. Bare foreign adatoms that are under 1e-20 a site name no solid, unless the face also holds islands of them, or bare carbon chains. A gas whose solids weren't calculated is assumed to have another halide's vapour pressure: TiI3 takes TiBr3's. In rev-vdW-DF2 at 300 °C, 37 pairs of one metal's like chlorides, bromides and iodides, of which at least one was under 100 Pa, differed by a mean 0.8 powers of ten (6% of the free energy of vaporisation), and Mo's and Rh's fluorides by up to 4.", "crowding": "A fragment's binding weakens as in DFT's layers of it, or of one with the same two or more atoms other than H, and steeply beyond the densest, which a small cell can make too sharp for a large ligand. Any other, and NH3, is raised by the layer's spreading pressure times its van der Waals footprint, and if it's volatile by at most its binding. Any attraction in DFT's layers is left out, unless single atoms gather into islands. A gas with a calculated vapour pressure counts as volatile above 1e-4 Pa, a sharp switch that can itself start or stop the growth. Only this cycle's own layers lend their curves, so another cycle on this face may crowd the same fragment differently. A molecule that may lie on top of the layer takes almost no room, so one that evaporates slowly can pile up past a layer. A metal complex's saddle is raised as its reactants are, and any other by the mean of its two sides. There are no hydrogen bonds between unlike species, so NH3 and H2O are hindered too much. In 5678 of our rev-vdW-DF2 calculations of a fragment or a saddle in a layer of another, made after this rule was chosen, the mean rise was 0.52 eV, and 0.80 eV by this rule, whose mean error was 0.50 eV (77% of the rises' mean size). 40% of those layers were of O, CO, Cl or F, and 75% on pure metals. A full layer can jam, since a step's products need their whole size in it, which can give a false lack of growth. Growth can be very sensitive to those sizes: making one residue 7% smaller cut one cycle's a hundredfold, and giving fragments that differ only in H their own sizes, in place of one, moved some onsets by over 200 K, in several functionals alike. The model also assumes that H crowds only H, that bare metal atoms crowd only each other, that a co-reactant's own O, N, halogen, Si, B, Al or Zn species crowd only each other (but for O beside a halide or oxide precursor), and that all the rest crowd each other. In DFT's layers those groups do crowd each other. The assumption stands in for a real layer's defects and for reactions on top of it, so the groups' amounts can add up to more than a real face holds. One further run has a single group. Where a layer was calculated in two cells, and its lone fragment binds more strongly in the wider one than in the narrower, that gain is left out, as is any smaller repulsion."}, "checks_against_measurements": ["This model missed our pass mark against published processes (70% of each outcome right, and temperatures within 50 K, better than guessing their median and 75% in order). So did an earlier version, whose cases guided its changes. It ran at its own doses, on flat faces, and is fitted to no case, but wasn't built blind to any. Growth counted, self-limited or not, at any temperature that the paper tried, unless one foreign solid stayed favoured. The figures are rev-vdW-DF2's. Its new cases are too few for a pass. Of 6 processes that grew the metal, it grew it in 3, but all of those are just old cases with one more dose. In 6 that grew an oxide or a nitride, it grew no metal, but nothing else either. For 7 precursors, its temperatures of decomposition were a mean 219 K from the published ones (42% of the absolute temperature; +162 K with its sign), or 120 K (23%; +40 K) if their carbon can become graphite, against 85 K for guessing their median. Many of the published ones are only upper bounds, and one is disputed. On the old cases, which are no test of the changes, it grew the metal in 19 of the 24 that did (RPBE in 4, and rev-vdW-DF2 in 2 if every adsorbate crowds every other), and wrongly in 3 of the 11 that didn't. It was off by 78 K (16%; +58 K) in 18 lowest reported temperatures of growth, against 47 K for guessing, and by 267 K (50%; +255 K) in 8 of decomposition, or 126 K (24%; +37 K) with graphite, against 86 K. Temperatures outside 50 to 650 °C count as those ends, and without graphite 9 of the 15 precursors didn't decompose below 650 °C. Most of the processes that grew the metal burn the ligands of Ru, Rh or Ir, and none confirms the model's growth from a chloride, or of a silicide or an aluminide.", "The model also missed our pass mark on published processes for Co, Cu, Ni, Pt, W and four nitrides, with no silicide or aluminide among them. They were listed beforehand, but the model was then changed after runs on closely related cycles, and a few weren't calculated. In rev-vdW-DF2 it grew the metal in 13 of 15 that did (7 if every adsorbate crowds every other, and 4 in RPBE), though two of those were only a Cu precursor's own decomposition. The count stayed at 13 until more of nitrogen's steps were added, which made it 14, but that came after these results had been seen, so the gain is no test. It grew the metal in just 2 of 12 more that had been set aside as poorer tests. It grew a conducting nitride in 2 of 10 that did, and only from 450 °C. Of 28 that gave an oxide, another nitride or nothing, it wrongly grew the conductor in 11 (4 with that crowding), and nothing in 14. With O₂ or O₃ as the only co-reactant, all 12 processes of Co, Cu, Ni and W really gave oxides, but it gave the metal in 7. It was off by a mean 122 K (23% of the absolute temperature; +89 K with its sign) in 11 lowest reported temperatures of growth, most of all on the nitrides, against 79 K for guessing their median. In 11 temperatures of decomposition, many only bounds and none on Cu or Ni, it was off by 264 K (51%; +264 K), or 135 K (26%; +84 K) with graphite, against 66 K. Those figures count as 650 °C the 2 that didn't grow below that, and the 7 that didn't decompose (1 with graphite).", "Against the tabulated enthalpies of 26 whole reactions of 12 precursors (halides, carbonyls and RuO₄), for each molecule of precursor, the mean absolute error was 1.57 eV (47% of the mean size) in rev-vdW-DF2, 1.59 (47%) in r²SCAN+rVV10, 1.94 (57%) in optB88-vdW and 1.76 (52%) in RPBE. Every one was too far uphill in every method, so the methods' spread doesn't show this error. VASP repeated three of them in all but RPBE, and was a further 0.05 to 0.36 eV uphill (2% to 13% of the error). In rev-vdW-DF2, 93 differences between them of over 0.3 eV (5.1 on average) were 15% off, and 95% had the right sign. So rev-vdW-DF2 missed our pass mark (0.5 eV and 15%). For 3 that burn two precursors' ligands, the mean absolute error was 5.53 eV (8.9% of the mean size) in rev-vdW-DF2, 4.46 (7.1%) in r²SCAN+rVV10, 5.67 (9.1%) in optB88-vdW and 4.88 (7.8%) in RPBE. So rev-vdW-DF2 missed our pass mark (the same).", "Against 15 barriers of small molecules on Ru, Rh, Ir and NiAl, derived from measurements (three are those of functionals that match molecular beams, one of them RPBE), the mean absolute error was 0.41 eV (46% of the mean size) in rev-vdW-DF2, 0.50 (55%) in r²SCAN+rVV10, 0.35 (39%) in optB88-vdW and 0.16 (18%) in RPBE. On average rev-vdW-DF2 put the 7 from the gas 0.56 eV (77%) too low, the 5 splittings on the surface 0.29 eV (31%) too low and the 3 recombinations 0.28 eV (22%) too high. In rev-vdW-DF2, 29 differences between them of over 0.2 eV (0.87 on average) were 58% off, and 86% had the right sign. So rev-vdW-DF2 missed our pass mark (0.2 eV and 25%, with differences under 50% off and 85% right in sign). RPBE met it. Trends between faces are barely tested. No measured case had a halogen, a precursor or a large ligand, or was on Mo or a silicide.", "Against 9 binding energies of H, O and small molecules on Ru, Rh and Ir, derived from measurements, the mean absolute error was 0.33 eV (29% of the mean size) in rev-vdW-DF2, 0.49 (43%) in r²SCAN+rVV10, 0.33 (29%) in optB88-vdW and 0.29 (25%) in RPBE. In rev-vdW-DF2, all of them were too strong. RPBE's error is mostly that of NH₃ and two alkanes, which it binds too weakly or not at all. In rev-vdW-DF2, 7 differences between them of over 0.2 eV (0.61 on average) were 25% off, and 100% had the right sign. So rev-vdW-DF2 missed our pass mark (0.2 eV and 25%, with differences under 50% off and 85% right in sign). Trends between faces are barely tested. No measured case had a halogen, a precursor or a large ligand, or was on Mo or a compound."], "this_network": {"fragments": 71, "steps": {"with a saddle": 103, "with no saddle on their lowest proposed path": 7, "with an estimated top": 2, "dropped, since a fragment of theirs falls apart by itself": 2, "left out for want of a value": 1}, "layers": 16, "left_out": ["SiI* + H* → HI* + Si*"]}, "how_steps_are_given": "Each functional's list is the reaction energy and the barrier (electronic, in eV), and log10 of the rate constant per second at 200, 300 and 400 °C. All are for the bare face, and count from reactants that lie apart, so crowding changes them. A rate is the constant times each reactant's coverage, and a landing's is for one site at its dose's pressure. The bonds and the prefactor are rev-vdW-DF2's, and the prefactor goes with the electronic barrier at 300 °C. The lists of fastest steps rank only scissions, chosen transfers and desorption, and not additions or most other reverse steps, which may be faster.", "cycle": {"simulation": "rev-vdW-DF2's at 400 °C", "outcome": "no growth of TiSi2, with solid C favoured", "route": "A closed route for one unit of film, which doesn't run at any useful rate. It's pieced together from the commonest steps in any of that simulation's cycles, with a preference for taking up a co-reactant and for ordinary by-products.", "net": {"reaction": "TiI4(g) + 4 SiH3N(CH3)2(g) → TiSi2(s) + 4 CH3NCH2(g) + 2 SiI2(g) + 8 H2(g)", "electronic energy, and free energy at 200, 300 and 400 °C with each gas at 1 bar, in eV": {"rev-vdW-DF2": [8.17, 1.7, 0.56, -0.59], "r²SCAN+rVV10": [9.64, 3.16, 2.03, 0.88], "optB88-vdW": [8.69, 2.21, 1.08, -0.07], "RPBE": [7.5, 1.02, -0.12, -1.27]}, "agreement": "The functionals disagree on the sign at 300 °C, where they differ by up to 2.15 eV, or 227% of its mean size.", "by_other_methods": {"about": "Enthalpy at 298 K, partly from measurement. The gases and the solid's free atoms are in each method, in Gaussians, with rev-vdW-DF2's vibrations. The atoms condense by their elements' measured enthalpies of sublimation (CRC Handbook, 2000), and a compound forms from its elements in rev-vdW-DF2. It has no spin–orbit coupling, whose lowering of a heavy atom would put deposition further downhill. No rate or simulation uses it. Against the tabulated enthalpies of 12 reductions of gaseous halides and oxides by H₂, the mean absolute error was 0.46 eV (20% of the mean size) in ωB97M-V, 0.55 (23%) in ωB97M(2) and 0.35 (15%) in CCSD(T). So ωB97M-V missed our pass mark (0.5 eV and 15%). On the 26 reactions by which the slabs' methods were checked, the mean absolute error was 0.72 eV (21% of the mean size) in ωB97M-V, 0.85 (25%) in ωB97M(2) and 0.32 (9.4%) in CCSD(T). On the 3 that burn ligands, the mean absolute error was 1.68 eV (2.7% of the mean size) in ωB97M-V, 1.68 (2.7%) in ωB97M(2) and 0.32 (2.1%) in CCSD(T) (on the 1 that gave a value). No scored case had Rh or Ir.", "enthalpy_at_25_°C_eV": {"CCSD(T)": 7.54, "ωB97M-V": 7.07, "ωB97M(2)": 8.07}}}, "doses": [{"dose": "TiI4", "sum": "TiI4(g) + 4 Si* → TiSi2(s) + 2 SiI2(g)", "steps": [{"step": "TiI4(g) → TiI4*", "rev-vdW-DF2": [-4.06, 0.0, 3.5, 3.5, 3.5], "r²SCAN+rVV10": [-4.24, 0.0, 3.5, 3.5, 3.5], "optB88-vdW": [-3.95, 0.0, 3.5, 3.5, 3.5], "RPBE": [-1.98, 0.0, 3.5, 3.5, 3.5]}, {"step": "TiI4* → TiI3* + I*, with no saddle by assumption", "note": "Many starts of TiI4* fell apart as they relaxed on the learned potential PET-MAD, so the simulation lets it split and rejoin with no saddle, beside any path that has one. DFT didn't test that.", "reaction_energy_eV": {"rev-vdW-DF2": -0.58, "r²SCAN+rVV10": -0.61, "optB88-vdW": -0.66, "RPBE": -0.87}}, {"step": "TiI3* → TiI2* + I*", "rev-vdW-DF2": [-0.24, 0.16, 10.8, 11.1, 11.4], "r²SCAN+rVV10": [-0.24, 0.15, 10.9, 11.2, 11.4], "optB88-vdW": [-0.33, 0.14, 11.1, 11.3, 11.5], "RPBE": [-0.48, 0.1, 11.5, 11.7, 11.8], "bonds_at_the_saddle": "Ti–I 3.61 Å", "log10_prefactor": 12.6}, {"step": "TiI2* → TiI* + I*", "rev-vdW-DF2": [0.66, 0.76, 4.4, 5.8, 6.8], "r²SCAN+rVV10": [0.69, 0.82, 3.7, 5.2, 6.3], "optB88-vdW": [0.64, 0.77, 4.3, 5.8, 6.8], "RPBE": [0.63, 0.76, 4.4, 5.8, 6.8], "bonds_at_the_saddle": "Ti–I 4.04 Å", "log10_prefactor": 12.5}, {"step": "TiI* → Ti* + I*", "rev-vdW-DF2": [0.69, 0.69, 4.8, 6.1, 7.0], "r²SCAN+rVV10": [0.78, 0.78, 4.1, 5.5, 6.5], "optB88-vdW": [0.67, 0.68, 4.9, 6.2, 7.1], "RPBE": [0.69, 0.69, 4.8, 6.1, 7.0], "bonds_at_the_saddle": "Ti–I 3.93 Å", "log10_prefactor": 12.2}, {"step": "Si* + I* → SiI*", "times": "2", "note": "Its lowest proposed path had no saddle. Any further barrier is the height of a pose on that path over the lowest one.", "rev-vdW-DF2": [0.51, 0.51, 7.5, 8.6, 9.3], "r²SCAN+rVV10": [0.52, 0.52, 7.4, 8.5, 9.2], "optB88-vdW": [0.56, 0.56, 7.0, 8.1, 8.9], "RPBE": [0.53, 0.54, 7.3, 8.4, 9.1], "log10_prefactor": 13.1}, {"step": "SiI* + I* → SiI2*", "times": "2", "note": "In DFT further bonds parted beyond its top.", "rev-vdW-DF2": [1.29, 1.29, -0.7, 1.7, 3.5], "r²SCAN+rVV10": [1.4, 1.4, -1.9, 0.8, 2.7], "optB88-vdW": [1.26, 1.26, -0.4, 2.0, 3.8], "RPBE": [1.21, 1.21, 0.1, 2.4, 4.1], "bonds_at_the_saddle": "Si–I 2.84 Å", "log10_prefactor": 13.1}, {"step": "SiI2* → SiI2(g)", "times": "2", "rev-vdW-DF2": [3.09, 3.09, -14.7, -9.2, -5.3], "r²SCAN+rVV10": [3.36, 3.36, -17.6, -11.5, -7.3], "optB88-vdW": [3.09, 3.09, -14.7, -9.2, -5.3], "RPBE": [2.15, 2.15, -4.7, -0.9, 1.7], "log10_prefactor": 18.0}, {"step": "Ti* → Ti(s)", "reaction_energy_eV": {"rev-vdW-DF2": -0.28, "r²SCAN+rVV10": -0.21, "optB88-vdW": -0.27, "RPBE": -0.27}}, {"step": "1/2 Ti(s) + Si* → 1/2 TiSi2(s)", "times": "2", "reaction_energy_eV": {"rev-vdW-DF2": -0.21, "r²SCAN+rVV10": -0.22, "optB88-vdW": -0.13, "RPBE": -0.18}}]}, {"dose": "SiH3N(CH3)2", "sum": "4 SiH3N(CH3)2(g) → 4 CH3NCH2(g) + 8 H2(g) + 4 Si*", "steps": [{"step": "SiH3N(CH3)2(g) → SiH3N(CH3)2*", "times": "4", "rev-vdW-DF2": [-1.84, 0.0, 5.0, 4.9, 4.9], "r²SCAN+rVV10": [-1.94, 0.0, 5.0, 4.9, 4.9], "optB88-vdW": [-1.78, 0.0, 5.0, 4.9, 4.9], "RPBE": [-0.63, 0.0, 5.0, 4.9, 4.2]}, {"step": "SiH3N(CH3)2* → SiH2N(CH3)2* + H*", "times": "4", "rev-vdW-DF2": [-0.66, 0.0, 13.0, 13.1, 13.1], "r²SCAN+rVV10": [-0.73, 0.01, 13.0, 13.1, 13.1], "optB88-vdW": [-0.63, 0.01, 13.0, 13.1, 13.1], "RPBE": [-0.65, 0.0, 13.0, 13.1, 13.1], "bonds_at_the_saddle": "Si–H 1.87 Å", "log10_prefactor": 13.1}, {"step": "SiH2N(CH3)2* → N(CH3)2* + SiH2*", "times": "4", "rev-vdW-DF2": [0.05, 0.29, 10.5, 11.0, 11.3], "r²SCAN+rVV10": [0.09, 0.33, 10.0, 10.6, 11.0], "optB88-vdW": [0.03, 0.3, 10.4, 10.9, 11.3], "RPBE": [-0.1, 0.25, 10.9, 11.3, 11.6], "bonds_at_the_saddle": "N–Si 2.43 Å", "log10_prefactor": 13.5}, {"step": "N(CH3)2* → CH3NCH2* + H*", "times": "4", "rev-vdW-DF2": [-0.03, 1.08, 1.3, 3.1, 4.3], "r²SCAN+rVV10": [-0.08, 1.05, 1.7, 3.4, 4.6], "optB88-vdW": [0.04, 1.2, 0.1, 2.1, 3.4], "RPBE": [0.3, 1.47, -2.8, -0.4, 1.4], "bonds_at_the_saddle": "C–H 1.64 Å", "log10_prefactor": 12.6}, {"step": "CH3NCH2* → CH3NCH2(g)", "times": "4", "rev-vdW-DF2": [2.22, 2.22, -4.5, -0.5, 2.2], "r²SCAN+rVV10": [2.39, 2.39, -6.3, -2.0, 0.9], "optB88-vdW": [2.22, 2.22, -4.5, -0.5, 2.2], "RPBE": [1.25, 1.25, 5.9, 8.0, 9.5], "log10_prefactor": 19.0}, {"step": "SiH2* → SiH* + H*", "times": "4", "rev-vdW-DF2": [0.02, 0.31, 10.5, 11.0, 11.4], "r²SCAN+rVV10": [0.13, 0.35, 10.1, 10.7, 11.1], "optB88-vdW": [0.03, 0.34, 10.2, 10.7, 11.2], "RPBE": [0.09, 0.32, 10.4, 10.9, 11.3], "bonds_at_the_saddle": "Si–H 2.15 Å", "log10_prefactor": 13.7}, {"step": "SiH* → Si* + H*", "times": "4", "rev-vdW-DF2": [-0.06, 0.19, 11.5, 11.9, 12.1], "r²SCAN+rVV10": [-0.04, 0.22, 11.2, 11.6, 11.8], "optB88-vdW": [-0.04, 0.22, 11.2, 11.6, 11.8], "RPBE": [-0.04, 0.19, 11.6, 11.9, 12.1], "bonds_at_the_saddle": "Si–H 1.98 Å", "log10_prefactor": 13.5}, {"step": "2 H* → H2*", "times": "8", "rev-vdW-DF2": [0.09, 0.53, 7.7, 8.7, 9.4], "r²SCAN+rVV10": [0.08, 0.51, 8.0, 8.9, 9.5], "optB88-vdW": [0.07, 0.58, 7.2, 8.2, 9.0], "RPBE": [0.02, 0.5, 8.0, 8.9, 9.6], "bonds_at_the_saddle": "H–H 1.12 Å", "log10_prefactor": 13.3}, {"step": "H2* → H2(g)", "times": "8", "rev-vdW-DF2": [0.39, 0.39, 10.4, 10.9, 11.3], "r²SCAN+rVV10": [0.43, 0.43, 9.9, 10.5, 11.0], "optB88-vdW": [0.38, 0.38, 10.4, 11.0, 11.3], "RPBE": [0.17, 0.17, 12.7, 12.8, 12.9], "log10_prefactor": 14.3}]}]}, "competing_reactions": {"fastest_steps_of_each_reactant_and_ligand": {"TiI4*": [{"step": "TiI4* → TiI3* + I*", "rev-vdW-DF2": [-0.58, 0.04, 12.2, 12.2, 12.3], "r²SCAN+rVV10": [-0.61, 0.05, 12.1, 12.2, 12.2], "optB88-vdW": [-0.66, 0.01, 12.5, 12.5, 12.5], "RPBE": [-0.87, 0.0, 12.6, 12.6, 12.6], "bonds_at_the_saddle": "Ti–I 3.20 Å", "log10_prefactor": 12.6}, {"step": "TiI4* + H* → TiI3* + HI*", "note": "Its lowest proposed path only rose, with no saddle, so the barrier is a lower bound for that path.", "rev-vdW-DF2": [0.93, 1.32, 0.3, 2.7, 4.4], "r²SCAN+rVV10": [0.97, 1.34, 0.1, 2.6, 4.3], "optB88-vdW": [0.89, 1.3, 0.5, 2.9, 4.5], "RPBE": [0.57, 1.15, 2.1, 4.2, 5.6], "log10_prefactor": 14.3}, {"step": "TiI4* + SiH3* → TiI3* + SiH3I*", "rev-vdW-DF2": [0.52, 1.29, -1.2, 1.3, 3.1], "r²SCAN+rVV10": [0.65, 1.56, -4.0, -1.0, 1.1], "optB88-vdW": [0.43, 1.19, 0.0, 2.3, 3.9], "RPBE": [0.3, 1.21, -0.3, 2.1, 3.7], "bonds_at_the_saddle": "Ti–I 3.04 Å, I–Si 3.00 Å", "log10_prefactor": 12.7}, {"step": "TiI4* → TiI4(g)", "rev-vdW-DF2": [4.06, 4.06, -24.5, -17.2, -12.1], "r²SCAN+rVV10": [4.24, 4.24, -26.5, -18.8, -13.4], "optB88-vdW": [3.95, 3.95, -23.3, -16.2, -11.2], "RPBE": [1.98, 1.98, -2.4, 1.1, 3.5], "log10_prefactor": 18.5}], "SiH3N(CH3)2*": [{"step": "SiH3N(CH3)2* → SiH2N(CH3)2* + H*", "values": "as above"}, {"step": "SiH3N(CH3)2* → N(CH3)2* + SiH3*", "rev-vdW-DF2": [-0.54, 0.11, 11.7, 11.9, 12.1], "r²SCAN+rVV10": [-0.56, 0.13, 11.5, 11.7, 11.9], "optB88-vdW": [-0.54, 0.06, 12.3, 12.4, 12.5], "RPBE": [-0.73, 0.08, 12.0, 12.2, 12.3], "bonds_at_the_saddle": "N–Si 2.18 Å", "log10_prefactor": 12.9}, {"step": "SiH3N(CH3)2* → SiH3N(CH3)2(g)", "rev-vdW-DF2": [1.84, 1.84, -0.9, 2.4, 4.7], "r²SCAN+rVV10": [1.94, 1.94, -2.0, 1.5, 4.0], "optB88-vdW": [1.78, 1.78, -0.2, 3.0, 5.2], "RPBE": [0.63, 0.63, 12.0, 13.1, 13.1], "log10_prefactor": 18.6}]}, "the_precursor_alone": {"about": "One dose and purge of the precursor on the clean face at 400 °C, in rev-vdW-DF2's simulation.", "gases_given_off_less_taken_up_per_nm2": {"TiI4(g)": -3.5, "TiI3(g)": 1.2}, "left_on_each_nm2": {"SiI*": 4.1, "I*": 2.2, "TiI2*": 0.92, "TiI3*": 0.67, "Si*": 0.29}, "doubt": "For its gases to leave at 400 °C, the model's crowding has to weaken their binding: TiI3's by at least 2.0 eV. On a real face they may stay, or react in another way.", "one_of_its_routes": "TiI4(g) → TiI3(g) + I*", "steps": [{"step": "TiI4(g) → TiI4*", "values": "as above"}, {"step": "TiI4* → TiI3* + I*, with no saddle by assumption", "values": "as above"}, {"step": "TiI3* → TiI3(g)", "rev-vdW-DF2": [4.66, 4.66, -30.2, -21.8, -15.9], "r²SCAN+rVV10": [4.65, 4.65, -30.1, -21.7, -15.8], "optB88-vdW": [4.57, 4.57, -29.2, -21.0, -15.2], "RPBE": [2.96, 2.96, -12.1, -6.8, -3.1], "log10_prefactor": 19.2}]}, "by_thermodynamics": {"about": "Each reactant's most favourable overall reaction by itself or with the film, whatever its rate, among the calculated solids and this network's gases, by rev-vdW-DF2's free energy at 300 °C.", "TiI4": "none", "SiH3N(CH3)2": {"reaction": "TiSi2(s) + SiH3N(CH3)2(g) → 2 SiC(s) + TiN(s) + Si(s) + 9/2 H2(g)", "electronic energy, and free energy at 200, 300 and 400 °C with each gas at 1 bar, in eV": {"rev-vdW-DF2": [-2.28, -4.56, -4.89, -5.23], "r²SCAN+rVV10": [-2.39, -4.68, -5.0, -5.34], "optB88-vdW": [-2.63, -4.92, -5.25, -5.58], "RPBE": [-0.94, -3.23, -3.56, -3.9]}, "agreement": "The functionals agree on the sign at 300 °C, where they differ by up to 1.69 eV, or 36% of its mean size."}}, "decomposition_in_the_gas": {"method": "Single points in Gaussian bases in our DFT code, on PBE0-D3(BJ) structures, for the single steps that a search with the learned potential OrbMol-v2 found likeliest. Saddles have transition-state theory's rates, and bonds that break without one a ceiling, from rejoining at every collision. The rates are for 10 Pa of the vapour in 100 Pa of N2, and are forward ones alone, so less is lost where the products rejoin. Surfaces, chains and routes of several steps aren't counted, and can be far faster. Against 5 measured rates of silanes' and aluminium alkyls' eliminations at high pressure, the rates were off by a mean factor of 18.1 in ωB97M-V, 19.8 in PBE0-D3(BJ) and 86.0 in r²SCAN-D4. As free-energy barriers, in ωB97M-V, 8 differences between them of over 0.2 eV (0.68 on average) were 29% off, and 100% had the right sign. So ωB97M-V missed our pass mark (tenfold, with differences under 50% off and 85% right in sign). No transition metal's rate was checked, nor the slowing at low pressure. These rates aren't in the simulation.", "TiI4": {"fastest_at_400_°C": "TiI4 → TiI3 + I", "doubts": ["Some of these results are doubtful; see the notes after them."], "log10 of a ceiling on the calculated channels' forward rate per second at 200, 300 and 400 °C": {"ωB97M-V": [-5.8, -2.7, -0.6], "PBE0-D3(BJ)": [-9.5, -5.7, -3.1], "r²SCAN-D4": [-12.3, -7.9, -4.9], "ωB97M(2)": [-12.8, -8.3, -5.2], "CCSD(T)": [-11.4, -7.2, -4.3]}, "notes_on_the_results": {"doubts": ["ωB97M-V's energy of TiI4 → TiI3 + I is 59 kJ/mol below CCSD(T)'s 280 (both electronic), so the main value is unsure."]}}, "SiH3N(CH3)2": {"fastest_at_400_°C": "SiH3N(CH3)2 → SiHN(CH3)2 + H2", "log10 of the calculated channels' forward rate per second at 200, 300 and 400 °C": {"ωB97M-V": [-14.8, -9.8, -6.3], "PBE0-D3(BJ)": [-13.4, -8.7, -5.3], "r²SCAN-D4": [-12.9, -8.3, -4.9], "ωB97M(2)": [-15.8, -10.6, -7.0], "CCSD(T)": [-15.0, -10.0, -6.5]}}}}, "simulated_growth": {"about": "Simulated every 25 °C. Growth is the metal's atoms a nm² in the last cycle, and counts from 0.15. It's unlimited, as in chemical vapour deposition, if it's over 30 or if a dose of the precursor by itself still deposits over a quarter as much after 200 to 1,900 s of it, on the shared steps, which lack any traps or routes that this cycle's add. That deposit may then still be changing, by tenfold or more. What one reactant deposits otherwise is named at about that share, and etching is a net loss of the metal. Such rates assume an endless supply of gas. Self-limited growth needn't be saturated, since the cycle may clear the residues that stop a reactant by itself. A window is where growth is self-limited, the metal's share of the deposit is within 9 at.% of the film's, the precursor doesn't go on depositing with its residues, and no foreign solid is named. One is named only if it's favoured at the end of every dose (in unlimited growth, of the precursor's), among the elements and the incomplete set of compounds, nearly all binary, that were calculated. The face also has to hold over one atom a nm² of each of its foreign elements, even if only in whole ligands, so a solid may be favoured within a window too. Of several, the one that gains most for each of its atoms is named, though another may be more stable. All four functionals put every checked deposition from a halide, a carbonyl or RuO4 too far uphill, by about half of its enthalpy's mean size, so a lack of growth, or etching, may be false even where they agree.", "doubt": "Up to 400 °C the film is etched as TiI3 (which is assumed to be as volatile as TiBr3) in only some functionals (375 to 400 °C in RPBE), so that may be their error. Near or below the simulated amounts of Si*, DFT's layers rebuild the face or react, so their saturation is unsure, and a real face may go on reacting.", "rev-vdW-DF2": {"outcomes": {"50 to 200 °C": "no growth of TiSi2, with solid SiC favoured", "225 °C": "no growth of TiSi2, with solid Si3N4 favoured", "250 to 275 °C": "no growth of TiSi2, with solid SiC favoured", "300 to 525 °C": "no growth of TiSi2, with solid C favoured", "550 to 575 °C": "no growth of TiSi2, with solid C favoured; a dose converts or removes nearly all of the main solid within reach, so the amounts may depend on that assumed depth", "600 to 650 °C": "etching, with solid C favoured; a dose converts or removes nearly all of the main solid within reach, so the amounts may depend on that assumed depth"}, "°C": [100, 150, 200, 250, 300, 350, 400], "Ti in a cycle": [0, 0, 0, 0, 0, 0, 0], "Si in a cycle": [0, 0, 0, 0.0053, 0, 0, 0], "Ti from the precursor alone": [0, 0, 0, 0, 0.0053, -0.0093, -0.044], "still_changing_in_the_last_cycle": "275 °C", "at_400_°C_where_the_cycles_give_no_growth": {"left_on_each_nm2": {"Si*": 14, "C2*": 8.1, "N*": 0.74}, "most_limiting_step": "TiI* → Ti* + I*, in the dose and purge of TiI4. Its barrier on the bare face is 0.69 eV. Made ten times faster both ways, it raises the growth a few cycles later from 0.00089 to 0.0073, the most of 37 tried that pile up no residue. Over the last 20 of 200 more cycles the mean growth is 0.0072 with that haste, and 0.00088 without. It makes a bare adatom, which real growth may not need."}}, "r²SCAN+rVV10": {"outcomes": {"50 to 225 °C": "no growth of TiSi2, with solid SiC favoured", "250 to 275 °C": "no growth of TiSi2, with solid Si3N4 favoured", "300 to 350 °C": "no growth of TiSi2, with solid SiC favoured", "375 to 475 °C": "no growth of TiSi2, with solid C favoured", "500 to 525 °C": "no growth of TiSi2, with solid C favoured; a dose converts or removes nearly all of the main solid within reach, so the amounts may depend on that assumed depth", "550 to 650 °C": "etching, with solid C favoured; a dose converts or removes nearly all of the main solid within reach, so the amounts may depend on that assumed depth"}, "°C": [100, 150, 200, 250, 300, 350, 400], "Ti in a cycle": [0, 0, 0, 0, 0, 0, 0], "Si in a cycle": [0, 0, 0, 0, 0, 0, 0], "Ti from the precursor alone": [0, 0, 0, 0, -0.027, "etches all within reach", "etches all within reach"], "still_changing_in_the_last_cycle": "500 to 550 °C", "at_400_°C_where_the_cycles_give_no_growth": {"left_on_each_nm2": {"Si*": 12, "C2*": 8.1, "N*": 2.3}, "most_limiting_step": "TiI* → Ti* + I*, in the dose and purge of TiI4. Its barrier on the bare face is 0.78 eV. Made ten times faster both ways, it raises the growth a few cycles later from 9.5e-07 to 9.3e-06, the most of 55 tried that pile up no residue. Over the last 20 of 200 more cycles the mean growth is 8.8e-06 with that haste, and 9e-07 without. It makes a bare adatom, which real growth may not need."}}, "optB88-vdW": {"outcomes": {"50 to 175 °C": "no growth of TiSi2, with solid SiC favoured", "200 °C": "no growth of TiSi2, with solid Si3N4 favoured", "225 to 275 °C": "no growth of TiSi2, with solid SiC favoured", "300 to 400 °C": "no growth of TiSi2, with solid C favoured", "425 °C": "no growth of TiSi2, with solid SiC favoured", "450 to 500 °C": "self-limited growth, with solid C favoured", "525 °C": "no growth of TiSi2, with solid C favoured; a dose converts or removes nearly all of the main solid within reach, so the amounts may depend on that assumed depth", "550 to 650 °C": "etching, with solid C favoured; a dose converts or removes nearly all of the main solid within reach, so the amounts may depend on that assumed depth"}, "°C": [100, 150, 200, 250, 300, 350, 400], "Ti in a cycle": [0, 0, 0, 0, 0, 0, 0], "Si in a cycle": [0, 0, 0, 0.006, 0, 0, 0], "Ti from the precursor alone": [0, 0, 0, 0, 0, -0.029, "etches all within reach"], "still_changing_in_the_last_cycle": "425 °C", "earlier_cycles_that_did_grow_where_the_last_doesn't,_if_ten_or_more": {"325 °C": 13}, "at_400_°C_where_the_cycles_give_no_growth": {"left_on_each_nm2": {"Si*": 13, "C2*": 8.1, "N*": 0.82}, "most_limiting_step": "C2H2* → C2H2(g), in the dose and purge of SiH3N(CH3)2. Its barrier on the bare face is 2.84 eV. Made ten times faster both ways, it raises the growth a few cycles later from 0.0023 to 0.061, the most of 38 tried that pile up no residue. Over the last 20 of 200 more cycles the mean growth is 0.061 with that haste, and 0.0021 without."}}, "RPBE": {"outcomes": {"50 °C": "no growth of TiSi2", "75 °C": "no growth of TiSi2, with solid SiC favoured", "100 to 225 °C": "no growth of TiSi2", "375 to 400 °C": "etching", "425 °C": "etching; a dose converts or removes nearly all of the main solid within reach, so the amounts may depend on that assumed depth", "450 to 650 °C": "etching, with solid C favoured; a dose converts or removes nearly all of the main solid within reach, so the amounts may depend on that assumed depth"}, "°C": [100, 150, 200, 250, 300, 350, 400], "Ti in a cycle": [0, 0, 0, 0.15, 1.2, 0.56, -3.8], "Si in a cycle": [0, 0, 0, 0.31, 2.4, 1.1, -7.5], "Ti from the precursor alone": [0, 0, 0, -0.067, "etches all within reach", "etches all within reach", "etches all within reach"], "at_225_°C_where_the_cycles_give_no_growth": {"left_on_each_nm2": {"Si*": 14, "TiI2*": 2.8, "I*": 0.21}, "most_limiting_step": "TiI* → Ti* + I*, in the dose and purge of SiH3N(CH3)2. Its barrier on the bare face is 0.69 eV. Made ten times faster both ways, it raises the growth a few cycles later from 0.017 to 0.085, the most of 15 tried that pile up no residue. Over the last 20 of 200 more cycles the mean growth is 0.084 with that haste, and 0.017 without. It makes a bare adatom, which real growth may not need."}}, "rev-vdW-DF2, if every adsorbate crowds every other": {"50 to 100 °C": "no growth of TiSi2", "125 to 175 °C": "no growth of TiSi2, with solid SiC favoured", "200 to 400 °C": "no growth of TiSi2", "425 to 525 °C": "self-limited growth", "550 to 575 °C": "self-limited growth; a dose converts or removes nearly all of the main solid within reach, so the amounts may depend on that assumed depth", "600 to 650 °C": "etching; a dose converts or removes nearly all of the main solid within reach, so the amounts may depend on that assumed depth"}, "rev-vdW-DF2, if a metal atom can join or leave the film with one halogen, as at a kink": {"50 to 125 °C": "no growth of TiSi2, with solid SiC favoured", "150 °C": "no growth of TiSi2, with solid C favoured", "175 to 275 °C": "no growth of TiSi2, with solid SiC favoured", "300 to 450 °C": "no growth of TiSi2, with solid C favoured", "475 to 525 °C": "self-limited growth, with solid C favoured", "550 °C": "self-limited growth, with solid C favoured; a dose converts or removes nearly all of the main solid within reach, so the amounts may depend on that assumed depth", "575 to 650 °C": "etching, with solid C favoured; a dose converts or removes nearly all of the main solid within reach, so the amounts may depend on that assumed depth"}}, "one_simulated_cycle": {"about": "Cycle 100 of rev-vdW-DF2's simulation at 400 °C, on each nm². Only the largest amounts are given.", "doses": [{"dose": "TiI4", "gases_given_off_less_taken_up": {"TiI4(g)": -2.8, "TiI3(g)": 2.8, "SiI2(g)": 1.2, "SiI4(g)": 0.0083}, "left_after_its_purge": {"Si*": 12, "C2*": 8.1, "N*": 0.74, "SiI*": 0.24}, "change_in_solids": {}}, {"dose": "SiH3N(CH3)2", "gases_given_off_less_taken_up": {"H2(g)": 2.7, "SiH3N(CH3)2(g)": -1.4, "CH3NCH2(g)": 1.3, "SiI2(g)": 0.1, "HN(CH3)2(g)": 0.028, "HCN(g)": 0.02, "C2H2(g)": 0.011}, "left_after_its_purge": {"Si*": 14, "C2*": 8.1, "N*": 0.74}, "change_in_solids": {}}]}, "simulated_window_up_to_400_°C": {"rev-vdW-DF2": "none", "r²SCAN+rVV10": "none", "optB88-vdW": "none", "RPBE": "250 to 350 °C", "agreement": "The functionals disagree on whether there is one.", "rev-vdW-DF2, if every adsorbate crowds every other": "none", "rev-vdW-DF2, if the steps whose tops weren't found have no barrier": "none", "rev-vdW-DF2, if a metal atom can join or leave the film with one halogen, as at a kink": "none"}}